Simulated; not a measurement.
{"formula": "CeRhZn", "space_group": "Pnma", "property": "a calculation that gave no result", "of": {"calculation": "Bader's analysis"}, "method": {"name": "Bader's analysis, for the crystal as relaxed in r²SCAN", "program": "dft"}, "notes": ["The remaining notes are on the crystal's structure and ground state.", "r²SCAN leaves the 4f electron of trivalent Ce at the Fermi level, which can make an insulator a metal. A partly filled 4f shell has several states in r²SCAN, and a calculation can end in one that is up to 0.1 eV per atom above the lowest.", "r²SCAN can give a metal moments that are too large, or that the real one lacks, and can choose the wrong order."], "caution": "The crystal's structure or ground state is in some doubt; see the notes after the results.", "structure": {"cell": {"a": 7.513, "b": 3.851, "c": 16.113}, "sites": [["Ce", "4c", 0.0633, 0.25, 0.2151], ["Ce", "4c", 0.1788, 0.25, 0.441], ["Rh", "4c", 0.2464, 0.25, 0.8203], ["Rh", "4c", 0.2528, 0.25, 0.0609], ["Zn", "4c", 0.1088, 0.25, 0.651], ["Zn", "4c", 0.4959, 0.25, 0.5583]], "relaxed_in": "r²SCAN", "starting_structure": "a calculated one from the Materials Project"}, "ground_state": {"method": "r²SCAN", "program": "dft", "energy_above_hull_meV_per_atom": 0, "magnetic_order": "antiferromagnetic", "kind_of_order_is_decided_in_this_method": false}, "notes_on_the_results": {"notes": ["The DFT code has no result, since this run didn't finish.", "The remaining notes are on the crystal's structure and ground state.", "The magnetic order is undecided, since the lowest states are too close to rank with confidence."]}, "run_times": {"this_calculation": ["r²SCAN single point with Bader charges, with its SCF unconverged, 2 runs (48 atoms, 120 k-points, spin-polarised): 27 to 52 min each on 32 vCPUs.", "r²SCAN single point with Bader charges, out of memory (48 atoms, 120 k-points, spin-polarised): 5 s on 32 vCPUs (AMD EPYC).", "Together these used 42 vCPU-hours."]}}